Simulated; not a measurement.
{"material": "Cu(001) on MgO(110) (rock salt structure)", "family": "metal films on oxides and halides", "design": {"metal": "Cu(001)", "substrate": "MgO(110)"}, "interface": "Cu(001) on MgO(110) (rock salt structure)", "metal_structure": "fcc", "model": "A clean film on a clean face, at 0 K. It is strained to a common cell with at least six of its atoms to a layer, and never to a smaller one or a multiple of that, even where the two lattices match, so it usually meets the face at many different sites. The work of adhesion is the work to part them, or twice the metal's surface energy if that is less. The contact angle follows from it by the Young–Dupré equation.", "method": "r²SCAN+rVV10 with PAW at 450 eV, in the DFT code. The learned potential PET-MAD searched for the face's reconstruction and the film's placing, and DFT relaxed the lowest that it found, with the ceramic's lower half held and the film's outer layers rigid. There is no dipole correction. Each material's crystal and surface energy, and an insulator's band edges, were calculated once beforehand, and aren't among this design's timed runs.", "check_against_measurements": {"summary": "The work of adhesion was compared with published wetting, mostly read at second hand (Harding 1970, Ogino 1973, Li 1992, Gladkikh 2015, and others). Nearly all is of liquid drops, whose works were divided by 0.78, the median ratio of the liquids' measured tensions to the calculated surface energies. On 46 pairs, changes were 0.73 J/m² off, against 0.84 for predicting none, but changes of substrate alone were no better than predicting none, and Fe, Co and Ni on silica came out about 1 J/m² too low. So the least change is supported only for a change of metal. A single contact angle, fitted to all pairs, does better, at 0.60. Pairs that reacted in the laboratory were left out, though some are allowed here, such as Ti on MgO. The angle was not scored, and the height and the barrier are unchecked. Three pairs that were found later, on Y₂O₃ and BaTiO₃, were missed by 0.4 to 0.6 J/m², and leave those figures nearly as they are. Only 16 of the listed crystals were compared, so the rest are unchecked, as are films of Sb, Bi and compounds.", "properties": {"work of adhesion": {"bar": "missed, with an error in a change of 0.73 J/m² where at most 0.45 was allowed, and 73% of signs right where 80% were needed", "least_change_taken_as_resolved": "0.8 J/m²"}}, "failed": {"a work of adhesion's change between two substrates": "an error in a change of 0.68 J/m², against a bar of 0.45 and 0.60 for predicting no change"}}, "work_of_adhesion_J_per_m2": 1.83, "work_to_part_J_per_m2": 1.83, "work_to_part_before_sides_relax_J_per_m2": 2.14, "work_to_part_by_PET_MAD_J_per_m2": 1.57, "given_back_as_sides_relax_J_per_m2": {"film": 0.26, "ceramic": 0.05}, "contact_angle_degrees": 95, "metal_surface_energy_J_per_m2": 2.02, "ceramic_surface_energy_mean_of_both_faces_J_per_m2": 2.67, "first_layer_above_highest_ceramic_atom_angstrom": 2.16, "first_layer_to_nearest_ceramic_atom": {"Cu–O": {"least_angstrom": 2.0, "mean_angstrom": 2.63, "film_atoms": 6, "film_atoms_near_the_least": 3, "near_means_within_angstrom": 0.35}, "Cu–Mg": {"least_angstrom": 2.64, "mean_angstrom": 2.72, "film_atoms": 6, "film_atoms_near_the_least": 6, "near_means_within_angstrom": 0.35}}, "in_the_top_angstrom_of_a_cell_of_the_bare_face": "1 O and 1 Mg", "area_angstrom2": 37.3, "film_principal_strains": [0.0203, -0.038], "angle_as_laid_between_film_shortest_in_plane_bond_and_face_shortest_repeat_degrees": 35.3, "k_mesh": [5, 4, 1], "electron_barrier_with_HSE06_edges_eV": 3.08, "ceramic_HSE06_gap_on_its_mesh_eV": 6.61, "barrier_range_over_the_middle_atoms_eV": 0.25, "barrier_definition": "The bulk's HSE06 conduction edge, lined up on the electrostatic potential at the slab's middle atoms, less the slab's r²SCAN+rVV10 Fermi level. The range is the span of those atoms' line-ups. That span is between single sites of a thin, relaxed slab, and isn't the mean's error. In 173 test designs the innermost atoms alone moved the mean by at most about 0.25 eV.", "bulk_HSE06_and_r2SCAN_edges_seconds_on_16_CPUs": 3, "structure_relaxed_by_PET_MAD": {"cell_angstrom": [[2.966, 4.195, 0.0], [-5.933, 4.195, 0.0], [0.0, 0.0, 26.04]], "elements": ["O", "O", "O", "Mg", "Mg", "Mg", "O", "O", "O", "Mg", "Mg", "Mg", "O", "O", "O", "Mg", "Mg", "Mg", "O", "O", "O", "Mg", "Mg", "Mg", "O", "O", "O", "Mg", "Mg", "Mg", "O", "O", "O", "Mg", "Mg", "Mg", "Cu", "Cu", "Cu", "Cu", "Cu", "Cu", "Cu", "Cu", "Cu", "Cu", "Cu", "Cu", "Cu", "Cu", "Cu", "Cu", "Cu", "Cu", "Cu", "Cu", "Cu", "Cu", "Cu", "Cu"], "positions_angstrom": [[-2.969, 6.295, 5.5], [-0.003, 2.1, 5.5], [-2.969, 2.1, 5.5], [-2.969, 4.195, 5.569], [2.964, 4.195, 5.569], [-0.002, 4.195, 5.569], [-1.485, 4.196, 6.916], [-4.452, 4.196, 6.916], [1.481, 4.196, 6.916], [-1.484, 6.293, 6.87], [1.482, 2.097, 6.87], [-1.484, 2.097, 6.87], [-2.966, 6.293, 8.44], [-0.0, 2.098, 8.44], [-2.966, 2.098, 8.44], [-2.966, 4.195, 8.44], [0.0, 0.0, 8.44], [-0.0, 4.195, 8.44], [-1.483, 4.194, 9.898], [-4.446, 4.197, 9.901], [1.484, 4.195, 9.902], [-1.482, 6.292, 9.89], [1.485, 2.099, 9.893], [-1.483, 2.095, 9.891], [-2.957, 6.304, 11.415], [0.003, 2.096, 11.415], [-0.001, 6.285, 11.412], [-2.963, 4.196, 11.431], [2.978, 4.202, 11.44], [-0.001, 4.186, 11.434], [-1.49, 4.168, 12.797], [-4.432, 4.225, 12.812], [1.486, 4.192, 12.811], [-1.475, 6.293, 12.806], [1.492, 2.117, 12.821], [-1.486, 2.077, 12.818], [-4.48, 8.355, 14.846], [-2.647, 6.63, 15.18], [-6.16, 10.201, 15.168], [-3.017, 10.466, 15.218], [-1.239, 8.657, 14.829], [-4.624, 12.392, 14.806], [-4.638, 10.244, 16.974], [-2.856, 8.6, 16.838], [-0.76, 7.437, 16.955], [-6.043, 8.135, 16.851], [-4.264, 6.476, 16.914], [-2.168, 5.161, 16.951], [-4.439, 8.385, 18.759], [-2.461, 6.986, 18.759], [-6.416, 9.783, 18.759], [-2.955, 10.482, 18.759], [-0.978, 9.084, 18.759], [-4.933, 11.881, 18.759], [-4.686, 10.133, 20.54], [-2.708, 8.734, 20.54], [-0.731, 7.336, 20.54], [-6.169, 8.035, 20.54], [-4.192, 6.637, 20.54], [-2.214, 5.238, 20.54]]}, "structure_relaxed_by_DFT": {"cell_angstrom": [[2.966, 4.195, 0.0], [-5.933, 4.195, 0.0], [0.0, 0.0, 26.04]], "elements": ["O", "O", "O", "Mg", "Mg", "Mg", "O", "O", "O", "Mg", "Mg", "Mg", "O", "O", "O", "Mg", "Mg", "Mg", "O", "O", "O", "Mg", "Mg", "Mg", "O", "O", "O", "Mg", "Mg", "Mg", "O", "O", "O", "Mg", "Mg", "Mg", "Cu", "Cu", "Cu", "Cu", "Cu", "Cu", "Cu", "Cu", "Cu", "Cu", "Cu", "Cu", "Cu", "Cu", "Cu", "Cu", "Cu", "Cu", "Cu", "Cu", "Cu", "Cu", "Cu", "Cu"], "positions_angstrom": [[-2.969, 6.295, 5.5], [-0.003, 2.1, 5.5], [-2.969, 2.1, 5.5], [-2.969, 4.195, 5.569], [2.964, 4.195, 5.569], [-0.002, 4.195, 5.569], [-1.485, 4.196, 6.916], [-4.452, 4.196, 6.916], [1.481, 4.196, 6.916], [-1.484, 6.293, 6.87], [1.482, 2.097, 6.87], [-1.484, 2.097, 6.87], [-2.966, 6.293, 8.44], [0.0, 2.098, 8.44], [-2.966, 2.098, 8.44], [-2.966, 4.195, 8.44], [0.0, 0.0, 8.44], [0.0, 4.195, 8.44], [-1.484, 4.194, 9.9], [-4.447, 4.197, 9.902], [1.484, 4.195, 9.904], [-1.483, 6.293, 9.882], [1.485, 2.1, 9.885], [-1.484, 2.095, 9.884], [-2.958, 6.303, 11.408], [0.002, 2.097, 11.408], [-0.004, 6.283, 11.407], [-2.966, 4.196, 11.419], [2.978, 4.204, 11.429], [-0.005, 4.186, 11.424], [-1.492, 4.165, 12.787], [-4.432, 4.227, 12.803], [1.486, 4.193, 12.8], [-1.48, 6.293, 12.789], [1.491, 2.126, 12.802], [-1.489, 2.068, 12.8], [-4.452, 8.361, 14.817], [-2.613, 6.689, 15.138], [-6.209, 10.113, 15.123], [-2.997, 10.475, 15.155], [-1.206, 8.724, 14.788], [-4.68, 12.314, 14.758], [-4.641, 10.222, 16.867], [-2.806, 8.639, 16.791], [-0.757, 7.399, 16.867], [-6.089, 8.129, 16.783], [-4.257, 6.533, 16.829], [-2.205, 5.163, 16.862], [-4.446, 8.38, 18.651], [-2.468, 6.982, 18.651], [-6.424, 9.779, 18.651], [-2.963, 10.478, 18.651], [-0.985, 9.079, 18.651], [-4.94, 11.876, 18.651], [-4.693, 10.128, 20.431], [-2.716, 8.73, 20.431], [-0.738, 7.331, 20.431], [-6.176, 8.031, 20.431], [-4.199, 6.632, 20.431], [-2.221, 5.234, 20.431]]}, "run_times": ["search of a film's placings with PET-MAD (60 atoms): 34 s on 16 vCPUs (AMD EPYC).", "r²SCAN+rVV10 relaxation of a slab, 5 runs (24 to 60 atoms): 35 to 148 s each on 16 vCPUs (AMD EPYC, Intel Xeon).", "r²SCAN+rVV10 levels of a slab (60 atoms): 116 s on 16 vCPUs (Intel Xeon)."]}